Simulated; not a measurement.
{"fragment": "CHOH", "formula": "CH2O", "face": "MnP-type RhSi(011)", "about": "Part of a network of reactions for the thermal atomic layer deposition of RhSi on itself. The slab was cut from the crystal at rev-vdW-DF2's lattice (a = 5.570, b = 3.107, c = 6.393 Å), and is 7.0 Å thick, with its lowest 50% of atoms held and Si outermost. In rev-vdW-DF2 it had the lowest surface energy of 38 endings of 9 low-index faces that aren't polar, each in its smallest cell, at chemical potentials midway between those of the film's equilibria with its two neighbouring solids. In rev-vdW-DF2's tests of this slab with Cl, CO and an adatom, a finer k-mesh than the energies' moved an energy of adsorption by up to 0.02 eV (1.2%), and more held layers by 0.05 eV (3.8%), where the percentages are of those energies' mean size. The film is taken to be this form of the crystal, though it may grow in another, or be amorphous.", "method": "Plane-wave PAW DFT. rev-vdW-DF2 made the structures and vibrations, from starts that learned potentials proposed, and r²SCAN+rVV10, optB88-vdW and RPBE are single points on those structures. optB88-vdW is close kin to rev-vdW-DF2, so their agreement shows little, and RPBE has no dispersion, so it binds large fragments too weakly. A star marks what is adsorbed. Each fragment is alone in its cell on a clean face, where a film that grows is crowded and rough. Energies are electronic, with no zero-point energy unless they say so. The slab is Rh48Si48, with its lowest 48 atoms held, in a cell of 1.58 nm² by 22.5 Å, with a dipole correction. Its k-mesh is 2×2 shifted for structures and 2×2 shifted for energies, which are extrapolated from a Gaussian smearing of 0.2 eV. Each energy had a search for lower electronic states. rev-vdW-DF2's also tested for a magnet, and the other methods have spin only where it found one. Free molecules and solids were relaxed in rev-vdW-DF2 too, in cells and meshes of their own, and each method has one cutoff for them and the slab. Atoms count as bonded within 1.22 times the sum of their covalent radii plus 0.1 Å, and hollows of different stacking aren't told apart. Wavenumbers are with the slab held still, so by the reduced mass the stretch of a bond to one of its atoms is too low, by up to about half where that atom is much the lighter.", "search": "The learned potential PET-MAD relaxed 40 starts, which were made by docking it at random sites. It then tried 16 changes to the lowest. Another learned potential relaxed 96 more starts. DFT relaxed 4 of the proposed structures.", "known_errors": ["Against 9 binding energies of H, O and small molecules on Ru, Rh and Ir, derived from measurements, the mean absolute error was 0.33 eV (29% of the mean size) in rev-vdW-DF2, 0.49 (43%) in r²SCAN+rVV10, 0.33 (29%) in optB88-vdW and 0.29 (25%) in RPBE. In rev-vdW-DF2, all of them were too strong. RPBE's error is mostly that of NH₃ and two alkanes, which it binds too weakly or not at all. In rev-vdW-DF2, 7 differences between them of over 0.2 eV (0.61 on average) were 25% off, and 100% had the right sign. So rev-vdW-DF2 missed our pass mark (0.2 eV and 25%, with differences under 50% off and 85% right in sign). Trends between faces are barely tested. No measured case had a halogen, a precursor or a large ligand, or was on Mo or a compound.", "A random 75 early fragments were searched again, about three times as hard and from another seed. In rev-vdW-DF2 that found a state over 0.1 eV lower (3% of a mean formation energy) in 6 of them, by at most 0.8 eV. The larger ones among them had had about 50 to 65 starts on PET-MAD, where later ones have 112."], "formation_energy_eV": {"reaction": "CH4(g) + H2O(g) → CHOH* + 2 H2(g)", "rev-vdW-DF2": 1.52, "r²SCAN+rVV10": 1.65, "optB88-vdW": 1.51, "RPBE": 2.15, "range": "0.64 eV, 37% of their mean size (0.14 eV without RPBE)", "signs": "agree"}, "in_rev-vdW-DF2": {"bonded": "C to 1 Rh and 1 Si", "bonds_to_the_slab_Å": {"C1–Si(s)": [1.86], "C1–Rh(s)": [2.33]}, "own_bonds_Å": {"C1–H2": 1.1, "C1–O3": 1.35, "O3–H4": 0.99}, "bader_charge_e": -0.61, "bader_charges_e": {"C1": -0.15, "H2": 0.06, "O3": -1.06, "H4": 0.54}, "work_function_eV": {"clean": 4.84, "with_it": 4.87}, "d_band_centre_of_the_bonded_atoms_when_clean_eV": -2.07, "largest_move_of_a_slab_atom_Å": 0.18, "wavenumbers_cm-1": "83 121 292 317 489 580 843 1132 1206 1365 3016 3356", "poses_and_their_eV_above_it_on_the_structures_mesh": [["C to 1 Rh and 1 Si", 0.0], ["C to 1 Rh and 1 Si", 0.03], ["C to 1 Rh and 1 Si", 0.06], ["C to 2 Rh", 0.23]], "structure_Å": "C1 0.00 0.00 1.49; H2 -0.84 -0.27 2.14; O3 1.16 -0.41 2.06; H4 1.92 -0.14 1.49; Rh(s) -0.44 -1.09 -0.53; Si(s) -0.23 1.30 0.18"}, "run_times": ["a search for a fragment's poses with the learned potential PET-MAD (100 atoms): 119 s on 16 vCPUs (AMD EPYC).", "relaxations with a learned potential, and not DFT (100 atoms): 15 s on one shared H100.", "rev-vdW-DF2 relaxation of a slab, 5 runs (96 to 100 atoms): 34 to 160 s each on 16 vCPUs (AMD EPYC).", "rev-vdW-DF2 single point on a slab, with a search for lower electronic states, 3 runs (96 to 100 atoms): 20 to 224 s each on 16 vCPUs (AMD EPYC).", "r²SCAN+rVV10 single point on a slab, with a search for lower electronic states, 2 runs (96 to 100 atoms): 98 to 121 s each on 16 vCPUs (AMD EPYC).", "optB88-vdW single point on a slab, with a search for lower electronic states, 2 runs (96 to 100 atoms): 34 to 66 s each on 16 vCPUs (AMD EPYC).", "RPBE single point on a slab, with a search for lower electronic states, 2 runs (96 to 100 atoms): 19 to 27 s each on 16 vCPUs (AMD EPYC).", "rev-vdW-DF2 force constants of an adsorbate by finite differences in the DFT code (100 atoms): 388 s on 16 vCPUs (AMD EPYC)."]}